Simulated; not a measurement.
{"film": "Rh", "face": "Rh(111)", "precursor": "Rh(cod)Cp", "co_reactants": ["H2O2"], "abbreviations": {"cod": "1,5-cyclooctadiene, C8H12", "CpH": "cyclopentadiene, C5H6", "Cp": "cyclopentadienyl, C5H5"}, "about": "A calculated cycle of thermal atomic layer deposition (ALD), in growth on one face of the film itself, so it says nothing of nucleation on another material. Its values are calculated, and use a measurement only where they say so. The precursor and the process may never have been tried, and volatility wasn't calculated. * marks an adsorbed species, (g) a gas and (s) a solid. Formulas show which atoms are joined, and no multiple bonds.", "caveat": "In rev-vdW-DF2's tests of this slab with Cl, CO and an adatom, a finer k-mesh than the energies' moved an energy of adsorption by up to 0.01 eV (0.6%), a wider cell (where the site was the same) by 0.04 eV (2.1%), and more held layers by 0.06 eV (3.0%), where the percentages are of those energies' mean size. The clean slab has no moment in rev-vdW-DF2, but r²SCAN+rVV10 has a magnetic state that is 3 meV an atom lower, which isn't used.", "series": ["Thermal ALD on Rh(111) with H2O2, in which the metal's precursor changes", "Thermal ALD on Rh(111) from Rh(cod)Cp, in which the co-reactant changes", "Thermal ALD from Rh(cod)Cp and H2O2, in which the film or its face changes"], "conditions": "Rh(cod)Cp at 10 Pa for 2 s, then H2O2 at 100 Pa for 10 s, each followed by 5 s in vacuum.", "method": {"slab": "The slab was cut from the crystal at rev-vdW-DF2's lattice (a = 3.811 Å), and is 6.6 Å thick, with its lowest 50% of atoms held.", "dft": "Plane-wave PAW DFT in our DFT code. Each adsorbed fragment and each step was calculated alone on a slab about 11 to 14 Å wide. Learned potentials proposed poses and paths, and rev-vdW-DF2 gave the structures and the adsorbates' harmonic vibrations. r²SCAN+rVV10, optB88-vdW and RPBE are single points on those. optB88-vdW is close kin to rev-vdW-DF2, so their agreement shows little. RPBE has no dispersion, and can leave a molecule unbound on those structures, which acts as a false barrier to its landing, so its kinetics means little for bulky precursors. r²SCAN+rVV10 would make this slab a magnet, so for states with a moment it ran without spin, and rev-vdW-DF2's change with spin was added. ", "network": "The steps were listed by rule: the loss of each ligand, the scissions of small fragments, chosen transfers of H and of ligands, and the ways to volatile products. A step outside that list may be faster. A metal complex or silane that any of our cycles doses is taken only in the pose in which it lands, even where a step makes it on the face. Some have a form that is lower by 0.2 to about 2 eV, so such a step can be far too slow. A larger ligand breaks down only by the one or two routes that a rough search with the learned potential PET-MAD found easiest, and takes H in one order. That choice matters: for one Ru precursor, adding other cycles' carbon fragments cut the growth 7 to 600 times, and the precursor's own deposition thousands of times.", "rates": "Harmonic transition-state theory, on the adsorbates' own modes less a saddle's lowest, with those under 50 cm⁻¹ raised to that, and ideal gases with their full entropy. There's no tunnelling, and equivalent paths count once. Diffusion and a molecule's landing in its adsorbed state are assumed to have no barrier. An atom joins or leaves a solid, with no barrier, as a bare adatom. On a flat face a lone one usually lies well above the solid, so the last ligand may leave more easily at a real step or island. A metal atom can also do so with one of the face's O, as at a kink, and in a further run with one halogen. Either can give etching, which may or may not be real. Where DFT's layers of a compound film's own elements, or of Al or Zn, gather into islands, atoms also pass straight between those and the solids, which can speed etching as well as growth, though a step's values are a lone adatom's. Other atoms first have to leave theirs.", "simulation": "Our own mean-field rate equations, with 15 sites a nm² and nothing fitted to measurements, ran from the clean face for up to 100 cycles. Residues can go on building up for thousands, so even a growth that isn't marked as still changing may later fall, or stop. By-products never return, one with a metal, Si or B but no C or H leaves no faster than its vapour pressure in that functional allows (where it isn't also a reactant, and the calculated solids and 100 Pa of O2 can make it up; RPBE's is often many powers of ten above the others', and can give false etching), and the face keeps its structure. In a cycle, residues stay on top and block the face, and a solid that their chemical potentials favour is only noted. The precursor was also run by itself, on the steps that all its cycles on this face share, and once more with its metal's carbides, nitrides, oxides and phosphides free to grow and one atomic layer of the film within reach. Any carbon of its own can also become graphite, with no barrier, in a third such run, and in no other. In those three its own O, and its N except on a nitride, are crowded as its other fragments are. No other solid has a surface of its own, so the model can miss the growth of an oxide that ends a real window. The cycles ended sooner only where they repeated exactly, or were very slow to integrate. Any others are marked as still changing if their deposit varied by over 5% plus 0.005 atoms a nm² in the last 30, unless they swing. A swing's mean can depend on the time steps. Bare foreign adatoms that are under 1e-20 a site name no solid, unless the face also holds islands of them, or bare carbon chains.", "crowding": "A fragment's binding weakens as in DFT's layers of it, or of one with the same two or more atoms other than H, and steeply beyond the densest, which a small cell can make too sharp for a large ligand. Any other, and NH3, is raised by the layer's spreading pressure times its van der Waals footprint, and if it's volatile by at most its binding. Any attraction in DFT's layers is left out, unless single atoms gather into islands. A gas with a calculated vapour pressure counts as volatile above 1e-4 Pa, a sharp switch that can itself start or stop the growth. Only this cycle's own layers lend their curves, so another cycle on this face may crowd the same fragment differently. A molecule that may lie on top of the layer takes almost no room, so one that evaporates slowly can pile up past a layer. A metal complex's saddle is raised as its reactants are, and any other by the mean of its two sides. There are no hydrogen bonds between unlike species, so NH3 and H2O are hindered too much. In 5678 of our rev-vdW-DF2 calculations of a fragment or a saddle in a layer of another, made after this rule was chosen, the mean rise was 0.52 eV, and 0.80 eV by this rule, whose mean error was 0.50 eV (77% of the rises' mean size). 40% of those layers were of O, CO, Cl or F, and 75% on pure metals. A full layer can jam, since a step's products need their whole size in it, which can give a false lack of growth. Growth can be very sensitive to those sizes: making one residue 7% smaller cut one cycle's a hundredfold, and giving fragments that differ only in H their own sizes, in place of one, moved some onsets by over 200 K, in several functionals alike. The model also assumes that H crowds only H, that bare metal atoms crowd only each other, that a co-reactant's own O, N, halogen, Si, B, Al or Zn species crowd only each other (but for O beside a halide or oxide precursor), and that all the rest crowd each other. In DFT's layers those groups do crowd each other. The assumption stands in for a real layer's defects and for reactions on top of it, so the groups' amounts can add up to more than a real face holds. One further run has a single group. Where a layer was calculated in two cells, and its lone fragment binds more strongly in the wider one than in the narrower, that gain counts as part of the crowding here, also for the fragments that take its curve, and so isn't in the printed steps."}, "checks_against_measurements": ["This model missed our pass mark against published processes (70% of each outcome right, and temperatures within 50 K, better than guessing their median and 75% in order). So did an earlier version, whose cases guided its changes. It ran at its own doses, on flat faces, and is fitted to no case, but wasn't built blind to any. Growth counted, self-limited or not, at any temperature that the paper tried, unless one foreign solid stayed favoured. The figures are rev-vdW-DF2's. Its new cases are too few for a pass. Of 6 processes that grew the metal, it grew it in 3, but all of those are just old cases with one more dose. In 6 that grew an oxide or a nitride, it grew no metal, but nothing else either. For 7 precursors, its temperatures of decomposition were a mean 219 K from the published ones (42% of the absolute temperature; +162 K with its sign), or 120 K (23%; +40 K) if their carbon can become graphite, against 85 K for guessing their median. Many of the published ones are only upper bounds, and one is disputed. On the old cases, which are no test of the changes, it grew the metal in 19 of the 24 that did (RPBE in 4, and rev-vdW-DF2 in 2 if every adsorbate crowds every other), and wrongly in 3 of the 11 that didn't. It was off by 78 K (16%; +58 K) in 18 lowest reported temperatures of growth, against 47 K for guessing, and by 267 K (50%; +255 K) in 8 of decomposition, or 126 K (24%; +37 K) with graphite, against 86 K. Temperatures outside 50 to 650 °C count as those ends, and without graphite 9 of the 15 precursors didn't decompose below 650 °C. Most of the processes that grew the metal burn the ligands of Ru, Rh or Ir, and none confirms the model's growth from a chloride, or of a silicide or an aluminide.", "Against the tabulated enthalpies of 26 whole reactions of 12 precursors (halides, carbonyls and RuO₄), for each molecule of precursor, the mean absolute error was 1.57 eV (47% of the mean size) in rev-vdW-DF2, 1.59 (47%) in r²SCAN+rVV10, 1.94 (57%) in optB88-vdW and 1.76 (52%) in RPBE. Every one was too far uphill in every method, so the methods' spread doesn't show this error. VASP repeated three of them in all but RPBE, and was a further 0.05 to 0.36 eV uphill (2% to 13% of the error). In rev-vdW-DF2, 93 differences between them of over 0.3 eV (5.1 on average) were 15% off, and 95% had the right sign. So rev-vdW-DF2 missed our pass mark (0.5 eV and 15%). For 3 that burn two precursors' ligands, the mean absolute error was 5.53 eV (8.9% of the mean size) in rev-vdW-DF2, 4.46 (7.1%) in r²SCAN+rVV10, 5.67 (9.1%) in optB88-vdW and 4.88 (7.8%) in RPBE. So rev-vdW-DF2 missed our pass mark (the same).", "Against 15 barriers of small molecules on Ru, Rh, Ir and NiAl, derived from measurements (three are those of functionals that match molecular beams, one of them RPBE), the mean absolute error was 0.41 eV (46% of the mean size) in rev-vdW-DF2, 0.50 (55%) in r²SCAN+rVV10, 0.35 (39%) in optB88-vdW and 0.16 (18%) in RPBE. On average rev-vdW-DF2 put the 7 from the gas 0.56 eV (77%) too low, the 5 splittings on the surface 0.29 eV (31%) too low and the 3 recombinations 0.28 eV (22%) too high. In rev-vdW-DF2, 29 differences between them of over 0.2 eV (0.87 on average) were 58% off, and 86% had the right sign. So rev-vdW-DF2 missed our pass mark (0.2 eV and 25%, with differences under 50% off and 85% right in sign). RPBE met it. Trends between faces are barely tested. No measured case had a halogen, a precursor or a large ligand, or was on Mo or a silicide.", "Against 9 binding energies of H, O and small molecules on Ru, Rh and Ir, derived from measurements, the mean absolute error was 0.33 eV (29% of the mean size) in rev-vdW-DF2, 0.49 (43%) in r²SCAN+rVV10, 0.33 (29%) in optB88-vdW and 0.29 (25%) in RPBE. In rev-vdW-DF2, all of them were too strong. RPBE's error is mostly that of NH₃ and two alkanes, which it binds too weakly or not at all. In rev-vdW-DF2, 7 differences between them of over 0.2 eV (0.61 on average) were 25% off, and 100% had the right sign. So rev-vdW-DF2 missed our pass mark (0.2 eV and 25%, with differences under 50% off and 85% right in sign). Trends between faces are barely tested. No measured case had a halogen, a precursor or a large ligand, or was on Mo or a compound."], "this_network": {"fragments": 105, "steps": {"with a saddle": 181, "with no saddle on their lowest proposed path": 1, "with an estimated top": 10, "left out for want of a value": 1}, "layers": 13, "left_out": ["CH2* + O* → CH* + OH*"]}, "how_steps_are_given": "Each functional's list is the reaction energy and the barrier (electronic, in eV), and log10 of the rate constant per second at 200, 300 and 400 °C. All are for the bare face, and count from reactants that lie apart, so crowding changes them. A rate is the constant times each reactant's coverage, and a landing's is for one site at its dose's pressure. The bonds and the prefactor are rev-vdW-DF2's, and the prefactor goes with the electronic barrier at 300 °C. The lists of fastest steps rank only scissions, chosen transfers and desorption, and not additions or most other reverse steps, which may be faster.", "cycle": {"simulation": "rev-vdW-DF2's at 325 °C", "outcome": "self-limited growth", "its last cycle's balance for each Rh atom, to two figures, without traces but with side reactions, which an endless supply of gas can make huge": "Rh(cod)Cp(g) + 75 H2O2(g) → Rh(s) + 12 CO2(g) + 0.78 CO(g) + 4.8 H2(g) + 23 O2(g) + 79 H2O(g)", "route": "One closed route along that cycle's net flows, for one unit of Rh. Others run beside it, so its net reaction needn't be the balance.", "net": {"reaction": "Rh(cod)Cp(g) + 69/2 H2O2(g) → Rh(s) + 13 CO2(g) + 43 H2O(g)", "electronic energy, and free energy at 200, 300 and 400 °C with each gas at 1 bar, in eV": {"rev-vdW-DF2": [-106.84, -121.01, -123.81, -126.53], "r²SCAN+rVV10": [-110.64, -124.8, -127.61, -130.33], "optB88-vdW": [-106.73, -120.9, -123.7, -126.42], "RPBE": [-110.06, -124.22, -127.02, -129.75]}, "agreement": "The functionals agree on the sign at 300 °C, where they differ by up to 3.91 eV, or 3% of its mean size.", "by_other_methods": {"about": "Enthalpy at 298 K, partly from measurement. The gases and the solid's free atoms are in each method, in Gaussians, with rev-vdW-DF2's vibrations. The atoms condense by their elements' measured enthalpies of sublimation (CRC Handbook, 2000), and a compound forms from its elements in rev-vdW-DF2. It has no spin–orbit coupling, whose lowering of a heavy atom would put deposition further downhill. No rate or simulation uses it. Against the tabulated enthalpies of 12 reductions of gaseous halides and oxides by H₂, the mean absolute error was 0.46 eV (20% of the mean size) in ωB97M-V, 0.55 (23%) in ωB97M(2) and 0.35 (15%) in CCSD(T). So ωB97M-V missed our pass mark (0.5 eV and 15%). On the 26 reactions by which the slabs' methods were checked, the mean absolute error was 0.72 eV (21% of the mean size) in ωB97M-V, 0.85 (25%) in ωB97M(2) and 0.32 (9.4%) in CCSD(T). On the 3 that burn ligands, the mean absolute error was 1.68 eV (2.7% of the mean size) in ωB97M-V, 1.68 (2.7%) in ωB97M(2) and 0.32 (2.1%) in CCSD(T) (on the 1 that gave a value). No scored case had Rh or Ir.", "enthalpy_at_25_°C_eV": {"CCSD(T)": -114.7, "ωB97M-V": -113.2, "ωB97M(2)": -114.35}}}, "doses": [{"dose": "Rh(cod)Cp", "sum": "Rh(cod)Cp(g) + 15/2 O* → Rh(s) + 3 CCHCHC* + CO2(g) + 11/2 H2O(g)", "steps": [{"step": "Rh(cod)Cp(g) → Rh(cod)(Cp)*", "rev-vdW-DF2": [-1.54, 0.0, 3.7, 3.6, 3.6], "r²SCAN+rVV10": [-1.93, 0.0, 3.7, 3.6, 3.6], "optB88-vdW": [-1.51, 0.0, 3.7, 3.6, 3.6], "RPBE": [0.18, 0.18, -3.3, -2.9, -2.5]}, {"step": "Rh(cod)(Cp)* → Rh(cyclo[CCHCHCHCH])(cod)* + H*", "rev-vdW-DF2": [-1.94, 0.51, 8.7, 9.4, 10.0], "r²SCAN+rVV10": [-2.09, 0.53, 8.5, 9.3, 9.8], "optB88-vdW": [-1.91, 0.46, 9.2, 9.8, 10.3], "RPBE": [-1.05, 0.65, 7.2, 8.2, 8.9], "bonds_at_the_saddle": "C–H 1.43 Å", "log10_prefactor": 13.9}, {"step": "Rh(cyclo[CCHCHCHCH])(cod)* → Rh(cod)* + cyclo[CCHCHCHCH]*", "rev-vdW-DF2": [0.57, 0.72, 5.7, 7.0, 7.9], "r²SCAN+rVV10": [0.56, 0.74, 5.5, 6.8, 7.8], "optB88-vdW": [0.55, 0.67, 6.2, 7.4, 8.3], "RPBE": [0.36, 0.54, 7.6, 8.6, 9.2], "bonds_at_the_saddle": "Rh–C 3.29 Å", "log10_prefactor": 13.3}, {"step": "Rh(cod)* → Rh(cyclo[CH2CH2CHCHCH2CHCHCH])* + H*", "rev-vdW-DF2": [0.12, 0.98, 3.3, 4.9, 6.0], "r²SCAN+rVV10": [0.09, 0.9, 4.1, 5.5, 6.6], "optB88-vdW": [0.18, 1.06, 2.4, 4.2, 5.4], "RPBE": [0.2, 1.36, -0.8, 1.5, 3.2], "bonds_at_the_saddle": "C–H 1.18 Å", "log10_prefactor": 13.5}, {"step": "Rh(cyclo[CH2CH2CHCHCH2CHCHCH])* → Rh* + cyclo[CH2CH2CHCHCH2CHCHCH]*", "note": "Its top is the highest of several saddles.", "rev-vdW-DF2": [0.19, 1.14, 1.4, 3.3, 4.5], "r²SCAN+rVV10": [-0.02, 1.01, 2.8, 4.4, 5.5], "optB88-vdW": [0.3, 1.21, 0.6, 2.6, 4.0], "RPBE": [1.02, 1.96, -7.3, -4.0, -1.6], "bonds_at_the_saddle": "Rh–C 2.02 Å", "log10_prefactor": 13.3}, {"step": "cyclo[CH2CH2CHCHCH2CHCHCH]* → cyclo[CH2CHCHCHCH2CHCHCH]* + H*", "rev-vdW-DF2": [0.4, 9.9, 10.5, 10.9], "r²SCAN+rVV10": [-0.5, 0.38, 10.1, 10.6, 11.0], "optB88-vdW": [-0.34, 0.5, 8.9, 9.6, 10.2], "RPBE": [-0.25, 0.55, 8.4, 9.2, 9.8], "bonds_at_the_saddle": "C–H 1.48 Å", "log10_prefactor": 14.0}, {"step": "cyclo[CH2CHCHCHCH2CHCHCH]* → cyclo[CCHCH2CHCHCHCH2CH]* + H*", "rev-vdW-DF2": [0.06, 0.55, 8.6, 9.4, 10.0], "r²SCAN+rVV10": [0.03, 0.55, 8.5, 9.3, 9.9], "optB88-vdW": [0.13, 0.62, 7.8, 8.7, 9.4], "RPBE": [0.11, 0.61, 7.9, 8.8, 9.5], "bonds_at_the_saddle": "C–H 1.62 Å", "log10_prefactor": 14.2}, {"step": "cyclo[CCHCH2CHCHCHCH2CH]* → cyclo[CCCH2CHCHCHCH2CH]* + H*", "rev-vdW-DF2": [-0.12, 9.4, 10.1, 10.5], "r²SCAN+rVV10": [-0.14, 0.46, 9.3, 10.0, 10.4], "optB88-vdW": [-0.06, 0.51, 8.8, 9.5, 10.1], "RPBE": [-0.08, 0.5, 8.9, 9.6, 10.1], "bonds_at_the_saddle": "C–H 1.57 Å", "log10_prefactor": 14.0}, {"step": "cyclo[CCCH2CHCHCHCH2CH]* → cyclo[CCCH2CHCHCCH2CH]* + H*", "rev-vdW-DF2": [-0.08, 0.58, 8.2, 9.0, 9.6], "r²SCAN+rVV10": [-0.11, 0.59, 8.0, 8.9, 9.5], "optB88-vdW": [0.08, 0.73, 6.6, 7.7, 8.5], "RPBE": [0.13, 0.79, 6.0, 7.2, 8.1], "bonds_at_the_saddle": "C–H 1.52 Å", "log10_prefactor": 14.1}, {"step": "cyclo[CCCH2CHCHCCH2CH]* → cyclo[CCCH2CHCHCCHCH]* + H*", "rev-vdW-DF2": [-0.29, 0.53, 9.0, 9.7, 10.3], "r²SCAN+rVV10": [-0.36, 0.49, 9.4, 10.1, 10.6], "optB88-vdW": [-0.18, 0.66, 7.6, 8.6, 9.3], "RPBE": [-0.19, 0.64, 7.9, 8.8, 9.5], "bonds_at_the_saddle": "C–H 1.49 Å", "log10_prefactor": 14.4}, {"step": "cyclo[CCCH2CHCHCCHCH]* → cyclo[CCCHCHCCHCHCH]* + H*", "rev-vdW-DF2": [-0.32, 0.69, 7.0, 8.1, 8.8], "r²SCAN+rVV10": [-0.42, 0.64, 7.4, 8.4, 9.2], "optB88-vdW": [-0.28, 0.76, 6.1, 7.4, 8.3], "RPBE": [-0.28, 0.75, 6.2, 7.5, 8.3], "bonds_at_the_saddle": "C–H 1.48 Å", "log10_prefactor": 14.1}, {"step": "cyclo[CCCHCHCCHCHCH]* → CCHCHCHCCHCHC*", "rev-vdW-DF2": [-0.56, 0.98, 3.1, 4.8, 6.1], "r²SCAN+rVV10": [-0.74, 0.96, 3.2, 4.9, 6.2], "optB88-vdW": [-0.52, 1.02, 2.5, 4.4, 5.7], "RPBE": [-0.53, 1.0, 2.8, 4.6, 5.9], "bonds_at_the_saddle": "C–C 1.95 Å", "log10_prefactor": 13.4}, {"step": "CCHCHCHCCHCHC* → CHCHCHC* + CCHCHC*", "rev-vdW-DF2": [0.26, 1.37, -0.4, 2.1, 3.9], "r²SCAN+rVV10": [0.2, 1.45, -1.3, 1.3, 3.2], "optB88-vdW": [0.35, 1.34, -0.1, 2.3, 4.1], "RPBE": [0.24, 1.23, 1.1, 3.3, 4.9], "bonds_at_the_saddle": "C–C 1.98 Å", "log10_prefactor": 14.1}, {"step": "cyclo[CCHCHCHCH]* → CHCHCHCHC*", "rev-vdW-DF2": [-0.57, 0.85, 4.3, 5.8, 6.9], "r²SCAN+rVV10": [-0.67, 0.87, 4.1, 5.6, 6.7], "optB88-vdW": [-0.51, 0.9, 3.8, 5.4, 6.5], "RPBE": [-0.5, 0.89, 3.9, 5.4, 6.6], "bonds_at_the_saddle": "C–C 1.98 Å", "log10_prefactor": 13.3}, {"step": "CHCHCHCHC* → CCHCHCHC* + H*", "rev-vdW-DF2": [-0.23, 0.39, 10.6, 11.1, 11.6], "r²SCAN+rVV10": [-0.3, 0.35, 11.0, 11.5, 11.9], "optB88-vdW": [-0.21, 0.42, 10.2, 10.8, 11.3], "RPBE": [-0.27, 0.37, 10.8, 11.3, 11.7], "bonds_at_the_saddle": "C–H 1.50 Å", "log10_prefactor": 14.5}, {"step": "Rh* → Rh(s)", "reaction_energy_eV": {"rev-vdW-DF2": -1.55, "r²SCAN+rVV10": -1.62, "optB88-vdW": -1.47, "RPBE": -1.36}}, {"step": "CCHCHCHC* + O* → CCHCHCHCO*", "rev-vdW-DF2": [0.28, 1.66, -4.6, -1.5, 0.6], "r²SCAN+rVV10": [0.32, 1.81, -6.2, -2.8, -0.5], "optB88-vdW": [0.32, 1.68, -4.8, -1.7, 0.5], "RPBE": [0.29, 1.7, -5.0, -1.9, 0.4], "bonds_at_the_saddle": "C–O 1.89 Å", "log10_prefactor": 13.1}, {"step": "CCHCHCHCO* → CHCHCHC* + CO*", "rev-vdW-DF2": [-0.66, 0.7, 6.7, 8.0, 8.8], "r²SCAN+rVV10": [-0.68, 0.77, 6.0, 7.3, 8.3], "optB88-vdW": [-0.6, 0.71, 6.6, 7.9, 8.8], "RPBE": [-0.77, 0.53, 8.6, 9.5, 10.1], "bonds_at_the_saddle": "C–C 1.82 Å", "log10_prefactor": 14.1}, {"step": "CHCHCHC* → CCHCHC* + H*", "times": "2", "rev-vdW-DF2": [-0.25, 0.33, 10.8, 11.2, 11.5], "r²SCAN+rVV10": [-0.31, 0.3, 11.0, 11.4, 11.7], "optB88-vdW": [-0.21, 0.38, 10.2, 10.7, 11.1], "RPBE": [-0.23, 0.36, 10.4, 10.9, 11.3], "bonds_at_the_saddle": "C–H 1.57 Å", "log10_prefactor": 14.1}, {"step": "CO* + O* → CO2*", "rev-vdW-DF2": [0.95, 1.43, -2.1, 0.6, 2.5], "r²SCAN+rVV10": [1.12, 1.54, -3.2, -0.3, 1.7], "optB88-vdW": [0.86, 1.39, -1.6, 1.0, 2.9], "RPBE": [0.38, 1.36, -1.2, 1.3, 3.1], "bonds_at_the_saddle": "O–C 1.78 Å", "log10_prefactor": 13.2}, {"step": "CO2* → CO2(g)", "rev-vdW-DF2": [0.17, 0.17, 12.3, 12.4, 12.5], "r²SCAN+rVV10": [0.27, 0.27, 11.3, 11.6, 11.8], "optB88-vdW": [0.23, 0.23, 11.7, 11.9, 12.1], "RPBE": [-0.11, 0.0, 13.0, 13.1, 13.1], "log10_prefactor": 14.0}, {"step": "H* + O* → OH*", "times": "11", "rev-vdW-DF2": [0.29, 1.29, 0.6, 2.9, 4.5], "r²SCAN+rVV10": [0.29, 1.4, -0.6, 1.9, 3.7], "optB88-vdW": [0.25, 1.3, 0.4, 2.8, 4.4], "RPBE": [0.3, 1.27, 0.8, 3.1, 4.7], "bonds_at_the_saddle": "O–H 1.36 Å", "log10_prefactor": 14.2}, {"step": "2 OH* → H2O* + O*", "times": "11/2", "rev-vdW-DF2": [-0.26, 0.11, 12.1, 12.2, 12.2], "r²SCAN+rVV10": [-0.11, 0.26, 10.5, 10.9, 11.1], "optB88-vdW": [-0.26, 0.11, 12.1, 12.2, 12.2], "RPBE": [-0.53, 0.0, 13.0, 13.1, 13.1], "bonds_at_the_saddle": "O–H 1.32 Å, H–O 1.14 Å", "log10_prefactor": 13.2}, {"step": "H2O* → H2O(g)", "times": "11/2", "rev-vdW-DF2": [0.5, 0.5, 10.1, 10.8, 11.3], "r²SCAN+rVV10": [0.64, 0.64, 8.6, 9.6, 10.2], "optB88-vdW": [0.51, 0.51, 10.0, 10.7, 11.2], "RPBE": [0.08, 0.08, 13.0, 13.1, 13.1], "log10_prefactor": 15.2}]}, {"dose": "H2O2", "sum": "3 CCHCHC* + 69/2 H2O2(g) → 12 CO2(g) + 75/2 H2O(g) + 15/2 O*", "steps": [{"step": "H2O2(g) → H2O2*", "times": "69/2", "rev-vdW-DF2": [-0.63, 0.0, 5.1, 5.1, 5.1], "r²SCAN+rVV10": [-0.79, 0.0, 5.1, 5.1, 5.1], "optB88-vdW": [-0.66, 0.0, 5.1, 5.1, 5.1], "RPBE": [-0.07, 0.0, 3.1, 3.1, 3.2]}, {"step": "H2O2* → 2 OH*", "times": "69/2", "rev-vdW-DF2": [-2.84, 0.04, 12.0, 12.1, 12.1], "r²SCAN+rVV10": [-3.21, 0.04, 12.0, 12.0, 12.1], "optB88-vdW": [-2.83, 0.03, 12.0, 12.1, 12.1], "RPBE": [-2.35, 0.1, 11.3, 11.5, 11.6], "bonds_at_the_saddle": "O–O 1.52 Å", "log10_prefactor": 12.4}, {"step": "2 OH* → H2O* + O*", "times": "75/2", "values": "as above"}, {"step": "CCHCHC* + O* → CCHCHCO*", "times": "3", "rev-vdW-DF2": [0.0, 1.73, -4.7, -1.5, 0.8], "r²SCAN+rVV10": [0.07, 1.94, -6.9, -3.3, -0.8], "optB88-vdW": [-0.02, 1.65, -3.8, -0.8, 1.4], "RPBE": [-0.1, 1.61, -3.4, -0.4, 1.7], "bonds_at_the_saddle": "C–O 1.89 Å", "log10_prefactor": 13.8}, {"step": "CCHCHCO* → CHCHC* + CO*", "times": "3", "rev-vdW-DF2": [0.87, 4.9, 6.5, 7.6], "r²SCAN+rVV10": [0.92, 4.3, 6.0, 7.2], "optB88-vdW": [-0.42, 0.87, 4.9, 6.5, 7.6], "RPBE": [-0.56, 0.68, 6.9, 8.1, 9.0], "bonds_at_the_saddle": "C–C 1.80 Å", "log10_prefactor": 14.1}, {"step": "CHCHC* → CCHC* + H*", "times": "3", "rev-vdW-DF2": [0.23, 0.75, 6.4, 7.6, 8.4], "r²SCAN+rVV10": [0.19, 0.75, 6.4, 7.6, 8.4], "optB88-vdW": [0.32, 0.84, 5.5, 6.8, 7.8], "RPBE": [0.29, 0.81, 5.8, 7.1, 8.0], "bonds_at_the_saddle": "C–H 1.63 Å", "log10_prefactor": 14.2}, {"step": "CCHC* → CHC* + C*", "times": "3", "rev-vdW-DF2": [-0.02, 1.13, 2.1, 4.2, 5.6], "r²SCAN+rVV10": [-0.18, 1.13, 2.2, 4.2, 5.6], "optB88-vdW": [0.04, 1.13, 2.2, 4.2, 5.6], "RPBE": [0.07, 1.18, 1.6, 3.7, 5.2], "bonds_at_the_saddle": "C–C 2.15 Å", "log10_prefactor": 14.1}, {"step": "CHC* → CH* + C*", "times": "3", "rev-vdW-DF2": [0.87, 3.6, 5.2, 6.3], "r²SCAN+rVV10": [-0.57, 0.85, 3.9, 5.4, 6.5], "optB88-vdW": [0.86, 3.7, 5.2, 6.3], "RPBE": [-0.42, 0.87, 3.6, 5.1, 6.3], "bonds_at_the_saddle": "C–C 2.29 Å", "log10_prefactor": 12.8}, {"step": "H2O* → H2O(g)", "times": "75/2", "values": "as above"}, {"step": "CH* → C* + H*", "times": "3", "rev-vdW-DF2": [0.28, 1.03, 3.5, 5.2, 6.4], "r²SCAN+rVV10": [0.17, 0.98, 3.9, 5.6, 6.8], "optB88-vdW": [0.35, 1.09, 2.8, 4.6, 5.9], "RPBE": [0.37, 1.1, 2.7, 4.5, 5.9], "bonds_at_the_saddle": "C–H 1.61 Å", "log10_prefactor": 14.2}, {"step": "C* + O* → CO*", "times": "9", "rev-vdW-DF2": [-0.96, 1.84, -6.1, -2.7, -0.3], "r²SCAN+rVV10": [-0.79, 2.03, -8.2, -4.4, -1.8], "optB88-vdW": [-1.0, 1.84, -6.1, -2.7, -0.3], "RPBE": [-1.24, 1.8, -5.7, -2.4, 0.0], "bonds_at_the_saddle": "C–O 1.86 Å", "log10_prefactor": 13.5}, {"step": "CO* + O* → CO2*", "times": "12", "values": "as above"}, {"step": "CO2* → CO2(g)", "times": "12", "values": "as above"}, {"step": "H* + O* → OH*", "times": "6", "values": "as above"}]}]}, "competing_reactions": {"fastest_steps_of_each_reactant_and_ligand": {"Rh(cod)(Cp)*": [{"step": "Rh(cod)(Cp)* → Rh(cyclo[CCHCHCHCH])(cod)* + H*", "values": "as above"}, {"step": "Rh(cod)(Cp)* → Rh(cod)* + (Cp)*", "note": "Its top isn't a converged saddle, but is held where a learned potential's was.", "rev-vdW-DF2": [-2.05, 7.8, 8.6, 9.2], "r²SCAN+rVV10": [-2.19, 0.5, 7.6, 8.4, 9.0], "optB88-vdW": [-2.1, 0.4, 8.7, 9.3, 9.8], "RPBE": [-1.43, 0.6, 6.5, 7.5, 8.2], "log10_prefactor": 12.8}, {"step": "Rh(cod)(Cp)* → Rh(cyclo[CH2CH2CHCHCH2CHCHCH])(Cp)* + H*", "rev-vdW-DF2": [-1.56, 0.83, 5.7, 7.0, 8.0], "r²SCAN+rVV10": [-1.82, 0.88, 5.2, 6.6, 7.6], "optB88-vdW": [-1.47, 0.77, 6.3, 7.5, 8.4], "RPBE": [-0.27, 0.9, 5.0, 6.4, 7.5], "bonds_at_the_saddle": "C–H 1.56 Å", "log10_prefactor": 14.3}, {"step": "Rh(cod)(Cp)* → Rh(cod)Cp(g)", "rev-vdW-DF2": [1.54, 1.54, 1.6, 4.4, 6.3], "r²SCAN+rVV10": [1.93, 1.93, -2.5, 1.0, 3.5], "optB88-vdW": [1.51, 1.51, 2.0, 4.8, 6.6], "RPBE": [-0.18, 0.0, 13.0, 13.1, 13.1], "log10_prefactor": 18.0}], "H2O2*": [{"step": "H2O2* → 2 OH*", "values": "as above"}, {"step": "H2O2* → H2O2(g)", "rev-vdW-DF2": [0.63, 0.63, 9.1, 10.2, 10.9], "r²SCAN+rVV10": [0.79, 0.79, 7.4, 8.8, 9.7], "optB88-vdW": [0.66, 0.66, 8.9, 9.9, 10.7], "RPBE": [0.07, 0.07, 13.0, 13.1, 13.1], "log10_prefactor": 15.7}, {"step": "H2O2* → OOH* + H*", "note": "Its top isn't a converged saddle, but is held where a learned potential's was. In DFT further bonds parted beyond its top.", "rev-vdW-DF2": [-0.26, 9.1, 9.6, 10.0], "r²SCAN+rVV10": [-0.25, 0.42, 9.2, 9.7, 10.0], "optB88-vdW": [-0.24, 0.48, 8.6, 9.2, 9.6], "RPBE": [-0.1, 0.68, 6.5, 7.4, 8.1], "log10_prefactor": 13.4}], "cod*": [{"step": "cod* → cyclo[CH2CH2CHCHCH2CHCHCH]* + H*", "rev-vdW-DF2": [-0.63, 0.23, 11.5, 11.7, 11.9], "r²SCAN+rVV10": [-0.7, 0.22, 11.5, 11.7, 11.9], "optB88-vdW": [-0.54, 0.31, 10.6, 11.0, 11.3], "RPBE": [-0.46, 0.35, 10.1, 10.6, 11.0], "bonds_at_the_saddle": "C–H 1.33 Å", "log10_prefactor": 13.7}, {"step": "cod* + O* → cyclo[CH2CH2CHCHCH2CHCHCH]* + OH*", "rev-vdW-DF2": [-0.34, 1.02, 3.6, 5.3, 6.5], "r²SCAN+rVV10": [-0.41, 1.09, 2.9, 4.7, 6.0], "optB88-vdW": [-0.29, 1.12, 2.6, 4.4, 5.8], "RPBE": [-0.16, 1.18, 1.9, 3.9, 5.3], "bonds_at_the_saddle": "C–H 1.42 Å, H–O 1.44 Å", "log10_prefactor": 14.3}, {"step": "cod* → cod(g)", "rev-vdW-DF2": [2.06, 2.06, -3.5, 0.4, 3.1], "r²SCAN+rVV10": [2.57, 2.57, -9.0, -4.1, -0.8], "optB88-vdW": [1.95, 1.95, -2.3, 1.3, 3.9], "RPBE": [-0.06, 0.0, 13.0, 13.1, 13.1], "log10_prefactor": 18.5}], "(Cp)*": [{"step": "(Cp)* → cyclo[CCHCHCHCH]* + H*", "rev-vdW-DF2": [0.69, 1.13, 2.8, 4.7, 6.0], "r²SCAN+rVV10": [0.66, 1.16, 2.6, 4.5, 5.9], "optB88-vdW": [0.74, 1.19, 2.3, 4.2, 5.6], "RPBE": [0.74, 1.19, 2.3, 4.2, 5.6], "bonds_at_the_saddle": "C–H 1.71 Å", "log10_prefactor": 14.7}, {"step": "(Cp)* → CHCHCHCHCH*", "rev-vdW-DF2": [0.36, 1.14, 1.6, 3.6, 5.0], "r²SCAN+rVV10": [0.31, 1.17, 1.3, 3.3, 4.8], "optB88-vdW": [0.44, 1.2, 0.9, 3.0, 4.5], "RPBE": [1.23, 0.6, 2.8, 4.3], "bonds_at_the_saddle": "C–C 1.99 Å", "log10_prefactor": 13.6}, {"step": "(Cp)* + O* → cyclo[CCHCHCHCH]* + OH*", "rev-vdW-DF2": [0.98, 1.73, -3.6, -0.7, 1.5], "r²SCAN+rVV10": [0.95, 1.82, -4.6, -1.4, 0.8], "optB88-vdW": [1.0, 1.76, -4.0, -0.9, 1.2], "RPBE": [1.04, 1.77, -4.0, -1.0, 1.2], "bonds_at_the_saddle": "C–H 1.57 Å, H–O 1.13 Å", "log10_prefactor": 14.6}]}, "the_precursor_alone": {"about": "One dose and purge of the precursor on the clean face at 400 °C, in rev-vdW-DF2's simulation.", "gases_given_off_less_taken_up_per_nm2": {"H2(g)": 7.0, "Rh(cod)Cp(g)": -1.3}, "left_on_each_nm2": {"CCHCHC*": 4.2, "C*": 0.19}, "one_of_its_routes": "Rh(cod)Cp(g) → Rh(s) + 13/4 CCHCHC* + 21/4 H2(g)", "steps": [{"step": "Rh(cod)Cp(g) → Rh(cod)(Cp)*", "values": "as above"}, {"step": "Rh(cod)(Cp)* → Rh(cyclo[CCHCHCHCH])(cod)* + H*", "values": "as above"}, {"step": "Rh(cyclo[CCHCHCHCH])(cod)* → Rh(cod)* + cyclo[CCHCHCHCH]*", "values": "as above"}, {"step": "Rh(cod)* → Rh(cyclo[CH2CH2CHCHCH2CHCHCH])* + H*", "values": "as above"}, {"step": "Rh(cyclo[CH2CH2CHCHCH2CHCHCH])* → Rh* + cyclo[CH2CH2CHCHCH2CHCHCH]*", "values": "as above"}, {"step": "cyclo[CH2CH2CHCHCH2CHCHCH]* → cyclo[CH2CHCHCHCH2CHCHCH]* + H*", "values": "as above"}, {"step": "cyclo[CH2CHCHCHCH2CHCHCH]* → cyclo[CCHCH2CHCHCHCH2CH]* + H*", "values": "as above"}, {"step": "cyclo[CCHCH2CHCHCHCH2CH]* → cyclo[CCCH2CHCHCHCH2CH]* + H*", "values": "as above"}, {"step": "cyclo[CCCH2CHCHCHCH2CH]* → cyclo[CCCH2CHCHCCH2CH]* + H*", "values": "as above"}, {"step": "cyclo[CCCH2CHCHCCH2CH]* → cyclo[CCCH2CHCHCCHCH]* + H*", "values": "as above"}, {"step": "cyclo[CCCH2CHCHCCHCH]* → cyclo[CCCHCHCCHCHCH]* + H*", "values": "as above"}, {"step": "cyclo[CCCHCHCCHCHCH]* → CCHCHCHCCHCHC*", "values": "as above"}, {"step": "cyclo[CCHCHCHCH]* → CHCHCHCHC*", "values": "as above"}, {"step": "CHCHCHCHC* → CCHCHCHC* + H*", "values": "as above"}, {"step": "CCHCHCHC* → CHCHCHC* + C*", "times": "3/4", "rev-vdW-DF2": [0.58, 1.68, -4.7, -1.6, 0.5], "r²SCAN+rVV10": [0.44, 1.68, -4.7, -1.7, 0.5], "optB88-vdW": [0.71, 1.69, -4.8, -1.8, 0.4], "RPBE": [0.76, 1.72, -5.2, -2.0, 0.2], "bonds_at_the_saddle": "C–C 2.31 Å", "log10_prefactor": 13.1}, {"step": "Rh* → Rh(s)", "values": "as above"}, {"step": "CCHCHCHCCHCHC* → CHCHCHC* + CCHCHC*", "times": "5/4", "values": "as above"}, {"step": "CHCHCHC* → CCHCHC* + H*", "times": "2", "values": "as above"}, {"step": "C* + H* → CH*", "times": "1/2", "rev-vdW-DF2": [-0.28, 0.74, 5.5, 6.9, 7.8], "r²SCAN+rVV10": [-0.17, 0.82, 4.7, 6.2, 7.3], "optB88-vdW": [-0.35, 0.74, 5.5, 6.9, 7.9], "RPBE": [-0.37, 0.73, 5.6, 7.0, 8.0], "bonds_at_the_saddle": "C–H 1.61 Å", "log10_prefactor": 13.4}, {"step": "CH* + C* → CHC*", "times": "1/4", "rev-vdW-DF2": [1.33, -1.1, 1.3, 3.1], "r²SCAN+rVV10": [0.57, 1.42, -2.1, 0.5, 2.4], "optB88-vdW": [1.31, -1.0, 1.5, 3.2], "RPBE": [0.42, 1.3, -0.8, 1.6, 3.3], "bonds_at_the_saddle": "C–C 2.29 Å", "log10_prefactor": 13.0}, {"step": "CHC* + CH* → CHCHC*", "times": "1/4", "rev-vdW-DF2": [0.07, 1.21, 0.1, 2.3, 3.9], "r²SCAN+rVV10": [0.16, 1.35, -1.4, 1.2, 2.9], "optB88-vdW": [0.0, 1.17, 0.5, 2.7, 4.2], "RPBE": [0.01, 1.19, 0.3, 2.5, 4.1], "bonds_at_the_saddle": "C–C 2.00 Å", "log10_prefactor": 13.0}, {"step": "CCHCHCHC* + CHCHC* → CCHCHCHCCHCHC*", "times": "1/4", "rev-vdW-DF2": [-0.22, 1.1, 1.2, 3.2, 4.7], "r²SCAN+rVV10": [-0.16, 1.21, -0.1, 2.2, 3.8], "optB88-vdW": [-0.2, 1.08, 1.4, 3.4, 4.8], "RPBE": [-0.06, 1.16, 0.5, 2.7, 4.2], "bonds_at_the_saddle": "C–C 2.01 Å", "log10_prefactor": 12.9}, {"step": "2 H* → H2*, with no saddle by assumption", "times": "21/4", "note": "Many starts of H2* fell apart as they relaxed on the learned potential PET-MAD, so the simulation lets it split and rejoin with no saddle, beside any path that has one. DFT didn't test that.", "reaction_energy_eV": {"rev-vdW-DF2": 0.57, "r²SCAN+rVV10": 0.62, "optB88-vdW": 0.53, "RPBE": 0.53}}, {"step": "H2* → H2(g)", "times": "21/4", "rev-vdW-DF2": [9.4, 10.2, 10.7], "r²SCAN+rVV10": [0.65, 0.65, 7.4, 8.6, 9.3], "optB88-vdW": [0.39, 0.39, 10.3, 10.9, 11.3], "RPBE": [0.22, 0.22, 12.0, 12.3, 12.6], "log10_prefactor": 14.3}]}, "by_thermodynamics": {"about": "Each reactant's most favourable overall reaction by itself or with the film, whatever its rate, among the calculated solids and this network's gases, by rev-vdW-DF2's free energy at 300 °C.", "Rh(cod)Cp": {"reaction": "Rh(cod)Cp(g) → Rh(s) + 35/4 C(s) + 17/4 CH4(g)", "electronic energy, and free energy at 200, 300 and 400 °C with each gas at 1 bar, in eV": {"rev-vdW-DF2": [-5.31, -7.59, -8.02, -8.43], "r²SCAN+rVV10": [-5.47, -7.75, -8.17, -8.58], "optB88-vdW": [-5.5, -7.78, -8.2, -8.61], "RPBE": [-4.63, -6.91, -7.34, -7.74]}, "agreement": "The functionals agree on the sign at 300 °C, where they differ by up to 0.86 eV, or 11% of its mean size."}, "H2O2": {"reaction": "1/2 Rh(s) + H2O2(g) → 1/2 RhO2(s) + H2O(g)", "electronic energy, and free energy at 200, 300 and 400 °C with each gas at 1 bar, in eV": {"rev-vdW-DF2": [-2.43, -2.3, -2.27, -2.24], "r²SCAN+rVV10": [-2.66, -2.53, -2.5, -2.47], "optB88-vdW": [-2.54, -2.41, -2.38, -2.35], "RPBE": [-2.05, -1.92, -1.89, -1.86]}, "agreement": "The functionals agree on the sign at 300 °C, where they differ by up to 0.61 eV, or 27% of its mean size."}}, "decomposition_in_the_gas": {"method": "Single points in Gaussian bases in our DFT code, on PBE0-D3(BJ) structures, for the single steps that a search with the learned potential OrbMol-v2 found likeliest. Saddles have transition-state theory's rates, and bonds that break without one a ceiling, from rejoining at every collision. The rates are for 10 Pa of the vapour in 100 Pa of N2, and are forward ones alone, so less is lost where the products rejoin. Surfaces, chains and routes of several steps aren't counted, and can be far faster. Against 5 measured rates of silanes' and aluminium alkyls' eliminations at high pressure, the rates were off by a mean factor of 18.1 in ωB97M-V, 19.8 in PBE0-D3(BJ) and 86.0 in r²SCAN-D4. As free-energy barriers, in ωB97M-V, 8 differences between them of over 0.2 eV (0.68 on average) were 29% off, and 100% had the right sign. So ωB97M-V missed our pass mark (tenfold, with differences under 50% off and 85% right in sign). No transition metal's rate was checked, nor the slowing at low pressure. These rates aren't in the simulation.", "Rh(cod)Cp": {"fastest_at_400_°C": "Rh(cod)Cp → RhCp + cod", "doubts": ["A cyclic diene can pass its hydrogens to the metal and on to another ligand, or lose them as H2, in several steps, which the total lacks.", "Some of these results are doubtful; see the notes after them."], "log10 of a ceiling on the calculated channels' forward rate per second at 200, 300 and 400 °C": {"ωB97M-V": [-16.3, -9.9, -5.5], "PBE0-D3(BJ)": [-18.6, -11.9, -7.1], "r²SCAN-D4": [-21.1, -14.0, -8.9], "ωB97M(2)": [-23.5, -15.9, -10.6], "CCSD(T)": [-22.4, -15.0, -9.7]}, "notes_on_the_results": {"doubts": ["The fastest channel, Rh(cod)Cp → RhCp + cod, needs a change of spin, so its real rate may be lower by many powers of ten.", "ωB97M-V's energy of Rh(cod)Cp → RhCp + cod is 55 kJ/mol below CCSD(T)'s 396 (both electronic), so the main value is unsure."]}}, "H2O2": {"fastest_at_400_°C": "H2O2 → 2 OH", "doubts": ["The total lacks H2O2 → H2 + O2, which has no rate but may be faster."], "log10 of a ceiling on the calculated channels' forward rate per second at 200, 300 and 400 °C": {"ωB97M-V": [-11.9, -8.1, -5.5], "PBE0-D3(BJ)": [-11.1, -7.5, -4.9], "r²SCAN-D4": [-10.5, -7.0, -4.5], "ωB97M(2)": [-12.1, -8.3, -5.6], "CCSD(T)": [-11.5, -7.8, -5.2]}}}}, "simulated_growth": {"about": "Simulated every 25 °C. Growth is the metal's atoms a nm² in the last cycle, and counts from 0.15. It's unlimited, as in chemical vapour deposition, if it's over 30 or if a dose of the precursor by itself still deposits over a quarter as much after 200 to 1,900 s of it, on the shared steps, which lack any traps or routes that this cycle's add. That deposit may then still be changing, by tenfold or more. What one reactant deposits otherwise is named at about that share, and etching is a net loss of the metal. Such rates assume an endless supply of gas. Self-limited growth needn't be saturated, since the cycle may clear the residues that stop a reactant by itself. A window is where growth is self-limited, the metal's share of the deposit is within 9 at.% of the film's, the precursor doesn't go on depositing with its residues, and no foreign solid is named. One is named only if it's favoured at the end of every dose (in unlimited growth, of the precursor's), among the elements and the incomplete set of compounds, nearly all binary, that were calculated. The face also has to hold over one atom a nm² of each of its foreign elements, even if only in whole ligands, so a solid may be favoured within a window too. Of several, the one that gains most for each of its atoms is named, though another may be more stable. Where the cycles swing, and no solid passes that test in all of them, one that passes it in over half of them is named. Wherever growth passed those tests as self-limited, up to five cycles were also run with the precursor's dose 100 times as long, and likewise with that of any co-reactant with Al or Zn. The precursor's part of a deposit is its metal, and that co-reactant's is all the rest. Unless that part was then under 4.5 atoms a nm², or under 7.5 times the usual growth, whole runs followed with the dose 10 and 100 times as long, and one that swings gives its mean. A rise from one length to the next is steep if each usual dose's length adds over 0.15 atoms a nm², and over a quarter of the usual growth. Growth doesn't count as self-limited where that part passes 45 atoms a nm² (80 for the precursor on a metal, with a co-reactant of Si or B, or with one of Al or Zn where the precursor alone deposits under 0.15) with or after a steep rise, even if it then levels off. Where the hundredfold dose gave under 45, but over 13.5 and over 22.5 times the usual growth, a dose 1,000 times as long was run too, which counts only if its own rise is steep. All those runs start from the clean face, which a longer dose can poison sooner, so a rise can be missed. The amounts are given up to 400 °C, and not for the further runs. All four functionals put every checked deposition from a halide, a carbonyl or RuO4 too far uphill, by about half of its enthalpy's mean size, so a lack of growth, or etching, may be false even where they agree.", "doubt": "Its outcome depends on steps whose tops weren't found. The precursor's carbon has no sink in the model's main runs, so any that stays shuts the face, and limits the growth by assumption. A lack of deposition by the precursor alone, or a window's upper end, is therefore no sign that it's stable. In the other limit, if its carbon can also become graphite with no barrier, which may be too easy, the precursor alone first goes on depositing at 375 °C in rev-vdW-DF2. Only bare C atoms and chains become graphite, so any other fragments can jam the face, and delay that by over 100 K. At 200 °C in rev-vdW-DF2 the cycles don't settle, but swing, and their mean is given. Such swings need the model's uniform layer, and may not be real. Whether rev-vdW-DF2 has a window rests on which adsorbates are assumed to crowd each other.", "rev-vdW-DF2": {"outcomes": {"50 to 150 °C": "no growth of Rh, with solid C favoured", "175 to 200 °C": "self-limited growth, with solid C favoured", "225 to 650 °C": "self-limited growth"}, "°C": [100, 150, 200, 250, 300, 350, 400], "Rh in a cycle": [0, 0, 0.89, 1.5, 1.5, 1.5, 1.7], "Rh from the precursor alone, with no sink for its carbon": [0, 0, 0, 0, 0, 0, 0], "Rh from the precursor alone, if its residues can form solids, and its carbon graphite, with no barrier": [0, 0, 0, 0, 0, 0, 1.6], "where_the_layer_swings_from_cycle_to_cycle_so_that_the_last_ones'_mean_is_given": "200 °C", "C left in broken ligands by its first dose": [8.2, 8.2, 9.7, 18, 18, 18, 17], "at_150_°C_where_the_cycles_give_no_growth": {"left_on_each_nm2": {"O*": 8.5, "RhO(cod)*": 2.4, "CCHC*": 0.23}, "most_limiting_step": "The face is still slowly filling with C, of which the doses remove less than they bring."}}, "r²SCAN+rVV10": {"outcomes": {"50 to 75 °C": "no growth of Rh, with solid Rh2O3 favoured", "100 to 200 °C": "no growth of Rh, with solid C favoured", "225 to 250 °C": "self-limited growth, with solid C favoured", "275 to 650 °C": "self-limited growth"}, "°C": [100, 150, 200, 250, 300, 350, 400], "Rh in a cycle": [0, 0, 0, 1.1, 1.4, 1.5, 1.5], "Rh from the precursor alone, with no sink for its carbon": [0, 0, 0, 0, 0, 0, 0], "Rh from the precursor alone, if its residues can form solids, and its carbon graphite, with no barrier": [0, 0, 0, 0, 0, 0, 0.73], "C left in broken ligands by its first dose": [8.3, 8.7, 10, 18, 18, 18, 18], "at_200_°C_where_the_cycles_give_no_growth": {"left_on_each_nm2": {"O*": 7.7, "CCHC*": 2.8, "CCHCHC*": 2.1}, "most_limiting_step": "CCHCHC* + O* → CCHCHCO*, in the dose and purge of H2O2. Its barrier on the bare face is 1.94 eV. Made ten times faster both ways, it raises the growth a few cycles later from 0.0011 to 0.29, the most of 40 tried that pile up no residue. Over the last 20 of 200 more cycles the mean growth is 0.29 with that haste, and 0.00042 without."}}, "optB88-vdW": {"outcomes": {"50 to 175 °C": "no growth of Rh, with solid C favoured", "200 °C": "self-limited growth, with solid C favoured", "225 to 650 °C": "self-limited growth"}, "°C": [100, 150, 200, 250, 300, 350, 400], "Rh in a cycle": [0, 0, 0.59, 1.7, 1.7, 1.7, 1.8], "Rh from the precursor alone, with no sink for its carbon": [0, 0, 0.023, 0, 0, 0, 0], "Rh from the precursor alone, if its residues can form solids, and its carbon graphite, with no barrier": [0, 0, 0.023, 0, 0, 0.0087, 0.7], "C left in broken ligands by its first dose": [8.4, 8.6, 9.2, 18, 18, 18, 18], "at_175_°C_where_the_cycles_give_no_growth": {"left_on_each_nm2": {"O*": 9.2, "RhO(cod)*": 2.4, "CCHC*": 0.1}, "most_limiting_step": "OOH* → O2* + H*, in the dose and purge of H2O2. Its barrier on the bare face is 0.45 eV. Made ten times faster both ways, it raises the growth a few cycles later from 5.7e-08 to 5.2e-07, the most of 5 tried that pile up no residue. Over the last 20 of 200 more cycles the mean growth is 5.1e-07 with that haste, and 5.7e-08 without."}}, "RPBE": {"outcomes": {"50 to 125 °C": "no growth of Rh", "150 to 300 °C": "no growth of Rh, with solid RhO2 favoured", "325 to 425 °C": "no growth of Rh", "450 to 650 °C": "etching"}, "°C": [100, 150, 200, 250, 300, 350, 400], "Rh in a cycle": [0, 0, 0, 0, 0, -0.022, -0.084], "Rh from the precursor alone, with no sink for its carbon": [0, 0, 0, 0, 0, 0, 0], "Rh from the precursor alone, if its residues can form solids, and its carbon graphite, with no barrier": [0, 0, 0, 0, 0, 0, 0], "C left in broken ligands by its first dose": [0, 0, 0, 0, 0, 0, 0], "at_400_°C_where_the_cycles_give_no_growth": {"left_on_each_nm2": {"O*": 7.9}}}, "rev-vdW-DF2, if every adsorbate crowds every other": {"50 °C": "no growth of Rh, with solid C favoured", "75 °C": "no growth of Rh, with solid RhO2 favoured", "100 to 275 °C": "no growth of Rh, with solid C favoured", "300 to 350 °C": "self-limited growth, with solid C favoured", "375 to 425 °C": "no growth of Rh, with solid RhO2 favoured", "450 to 650 °C": "self-limited growth"}}, "one_simulated_cycle": {"about": "Cycle 3 of rev-vdW-DF2's simulation at 325 °C, on each nm². Only the largest amounts are given.", "doses": [{"dose": "Rh(cod)Cp", "gases_given_off_less_taken_up": {"H2(g)": 5.2, "H2O(g)": 3.2, "Rh(cod)Cp(g)": -1.5, "CO(g)": 1.2, "CO2(g)": 1.0}, "left_after_its_purge": {"CCHCHC*": 4.2, "O*": 2.2, "C*": 0.19}}, {"dose": "H2O2", "gases_given_off_less_taken_up": {"H2O(g)": 110, "H2O2(g)": -110, "O2(g)": 34, "CO2(g)": 17, "H2(g)": 1.9}, "left_after_its_purge": {"O*": 8.6}}]}, "simulated_window_up_to_400_°C": {"rev-vdW-DF2": "225 to 400 °C", "r²SCAN+rVV10": "275 to 400 °C", "optB88-vdW": "225 to 400 °C", "RPBE": "none", "agreement": "The functionals disagree on whether there is one.", "rev-vdW-DF2, if every adsorbate crowds every other": "none", "rev-vdW-DF2, if the steps whose tops weren't found have no barrier": "250 to 400 °C", "what the precursor's own deposition leaves of each window if its carbon can also become graphite with no barrier": {"rev-vdW-DF2": "225 to 350 °C", "r²SCAN+rVV10": "275 to 375 °C", "optB88-vdW": "225 to 375 °C"}, "caveat": "Within rev-vdW-DF2's window, a long dose of the precursor by itself favours solid C. It might go on decomposing on that solid, which the model can't show, so a real window may end far lower.", "solids_within_a_cycle": "At 325 °C rev-vdW-DF2 favours solid C after Rh(cod)Cp, by 0.73 eV an atom; and RhO2 after H2O2, by 0.10 eV an atom. The model keeps such atoms on top, for another dose to remove, so a real film may be less pure, or that solid.", "self-limited growth, without the window's other conditions": {"rev-vdW-DF2": "175 to 400 °C", "r²SCAN+rVV10": "225 to 400 °C", "optB88-vdW": "200 to 400 °C", "RPBE": "none"}}}